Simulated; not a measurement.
{"formula": "Rb2ZnH4", "space_group": "Pnma", "property": "Seebeck coefficient against doping and temperature", "of": {"carriers": "electrons"}, "method": {"name": "Boltzmann equation at a constant relaxation time, on r²SCAN's bands with spin–orbit coupling", "program": "The DFT code and BoltzTraP2 26.3.1", "known_error": "In our only tests with gaps over 1 eV in r²SCAN, on three oxides and TiCoSb, whose gaps reach 2.2 eV, it fell short of all 14 measured coefficients, typically by a third. Our checks add no k-points between the lines that a note describes, so a value can occasionally be off by several times what they show, above all where many bands cross near an edge, as in a supercell."}, "notes": ["Each mass is that of one parabolic band with as many electrons and the same conductivity or Seebeck coefficient.", "The values without an axis are for grains of all orientations side by side.", "While one sign of carrier conducts, the coefficient depends on how the relaxation time changes with energy, and not on its length. The second set of values has scattering in proportion to the density of states, which in doped crystals missed measurements by more, nearly always falling short, and sometimes had the wrong sign.", "The highest power factor is sought among the dopings of 10¹⁷ to 10²¹ per cm³ that give the coefficient the carriers' own sign, and leave the Fermi level within 0.5 eV of the gap.", "Doping only moves the Fermi level in the static crystal's bands, which is crude at 10²¹ per cm³. Phonon drag and polarons are left out, and whether the crystal can be so doped or so heated isn't calculated.", "The remaining notes are on the crystal's structure and ground state.", "The gap in r²SCAN is typically 20 to 30% too narrow, by our tests."], "values": {"net_doping_per_cm3": [1e+18, 1e+19, 1e+20, 1e+21], "seebeck_coefficient_microvolt_per_K": {"300 K": [-565, -369, -188, -48], "600 K": [-657, -459, -264, -89], "900 K": [-703, -505, -308, -124]}, "seebeck_coefficient_with_scattering_by_density_of_states_microvolt_per_K": {"300 K": [-488, -294, -130, -35], "600 K": [-603, -406, -218, -66], "900 K": [-659, -461, -266, -91]}, "seebeck_coefficient_by_axis_microvolt_per_K": {"a": {"300 K": [-573, -376, -194, -45], "600 K": [-660, -462, -267, -90], "900 K": [-707, -509, -312, -130]}, "b": {"300 K": [-565, -368, -187, -50], "600 K": [-656, -458, -263, -85], "900 K": [-698, -500, -302, -113]}, "c": {"300 K": [-550, -354, -175, -51], "600 K": [-651, -453, -261, -99], "900 K": [-707, -509, -313, -137]}}, "conductivity_over_relaxation_time_1e18_per_ohm_m_s": {"300 K": [0.046, 0.46, 4.4, 37], "600 K": [0.041, 0.41, 4.0, 35], "900 K": [0.037, 0.37, 3.7, 33]}, "conductivity_over_relaxation_time_by_axis_1e18_per_ohm_m_s": {"a": {"300 K": [0.052, 0.52, 5.2, 45], "600 K": [0.049, 0.49, 4.8, 43], "900 K": [0.045, 0.45, 4.5, 41]}, "b": {"300 K": [0.059, 0.59, 5.7, 48], "600 K": [0.053, 0.53, 5.2, 45], "900 K": [0.048, 0.47, 4.7, 41]}, "c": {"300 K": [0.026, 0.26, 2.3, 18], "600 K": [0.021, 0.21, 2.0, 18], "900 K": [0.019, 0.19, 1.9, 17]}}, "fermi_level_above_the_conduction_band_bottom_eV": {"300 K": [-0.1, -0.04, 0.04, 0.19], "600 K": [-0.26, -0.14, -0.01, 0.18], "900 K": [-0.45, -0.27, -0.08, 0.16]}, "conductivity_mass_in_electron_masses": {"300 K": [0.61, 0.62, 0.64, 0.76], "600 K": [0.69, 0.69, 0.7, 0.8], "900 K": [0.75, 0.75, 0.76, 0.86]}, "seebeck_mass_in_electron_masses": {"300 K": [1.7, 1.8, 1.9, 1.6], "600 K": [1.8, 1.8, 1.8, 1.6], "900 K": [1.7, 1.7, 1.7, 1.6]}, "highest_power_factor_over_relaxation_time_1e10_W_per_m_K2_s": {"300 K": 17, "600 K": 36, "900 K": 54}, "doping_at_that_power_factor_per_cm3": {"300 K": 2e+20, "600 K": 4e+20, "900 K": 6e+20}, "seebeck_coefficient_at_that_power_factor_microvolt_per_K": {"300 K": -138, "600 K": -160, "900 K": -167}, "gap_of_these_bands_eV": 4.58}, "structure": {"cell": {"a": 8.142, "b": 5.997, "c": 10.55}, "sites": [["Rb", "4c", 0.0172, 0.25, 0.185], ["Rb", "4c", 0.3407, 0.25, 0.9045], ["Zn", "4c", 0.2578, 0.25, 0.5825], ["H", "4c", 0.1949, 0.25, 0.4337], ["H", "4c", 0.459, 0.25, 0.5937], ["H", "8d", 0.1835, 0.0261, 0.652]], "relaxed_in": "r²SCAN", "starting_structure": "a calculated one from the Materials Project"}, "ground_state": {"method": "r²SCAN", "program": "dft", "energy_above_hull_meV_per_atom": 0, "magnetic_order": "none"}, "notes_on_the_results": {"notes": ["The bands have a gap of 4.58 eV, against a gap of 4.58 eV without spin–orbit coupling.", "Within 0.3 eV of their bottom, the conduction bands have minima at a point near k = (0.23, 0, 0) (2 valleys), at a point near k = (0, 0.37, 0) (2 valleys, 0.01 eV higher) and at the zone-boundary point k = (0, 0.5, 0.5) (one valley, shared by 2 bands, 0.06 eV higher). Here k is in the reciprocal axes of the conventional cell. Valleys with a barrier of under 15 meV between them count as one. Where two bands cross, the interpolation can make the crossing look like a valley.", "The sums count the calculated bands' states within 1.2 eV of the band edges, with BoltzTraP2's limit on the Fermi function's argument (fd._FD_XMAX) set to 60. For the second set, our script finds the mean squared velocity at each energy in bins of 0.005 meV, on up to eight randomly shifted k-meshes.", "BoltzTraP2 interpolated the bands from 1,023 k-points that symmetry leaves distinct, and misses further points near the edges by about 2 meV. The crystal's lattice planes lie up to 10.5 Å apart, so each k-point near a band edge was put on a line of 16 across the zone, at right angles to those planes. As a check, the sums were repeated with lines of half as many, and with a Fourier series that is smoother from one line to the next, each time with other random shifts. That changes the given tables of Seebeck coefficients and conductivities by 3% or less, with a coefficient's size taken as at least 86 μV/K and at most 500."]}, "run_times": {"this_property": ["r²SCAN+SOC single point with band energies, 4 runs (28 atoms, 24 k-points): from 27 s (bands at 9 k-points) to 2.9 min (bands at 146 k-points) on 16 vCPUs (Intel Xeon), summing to 5.6 min.", "r²SCAN+SOC single point with band energies, 4 runs (28 atoms, 24 k-points): from 1.7 min (bands at 192 k-points) to 4.3 min (bands at 191 k-points) on 16 vCPUs (Intel Xeon), summing to 13 min.", "BoltzTraP2, band interpolation and Boltzmann transport, 3 runs (28 atoms, 20 bands): from 36 s to 58 s (both of those: 1,023 irreducible k-points) on 4 vCPUs (Intel Xeon), summing to 2.4 min.", "BoltzTraP2, band interpolation and search for valleys (28 atoms, 20 bands, 263 irreducible k-points): 4 s on 4 vCPUs (AMD EPYC).", "Together these used 5.1 vCPU-hours."]}}